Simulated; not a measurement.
{"material": "amorphous SiO₂/largely crystalline HfO₂ with an oxide layer of 75% Sr and 25% V", "family": "dipole layers between amorphous silica and largely crystalline hafnia", "design": {"dopant": "V", "codopant": "Sr", "share": 75}, "added_cations_1e14_per_cm2": {"Sr": 5.44, "V": 1.81}, "method": "Learned potentials made this structure. NEP89 quenched the two films, and PET-MAD relaxed them, and then, with every mass set to 25 u, melted the middle of the stack at 5000 K, held it at 3200 K for 4.5 ps, cooled it to 1400 K in 9 ps and then to 100 K, and relaxed it. r²SCAN at 500 eV (PAW, Γ point, dipole correction) then relaxed it for up to 12 steps, towards 0.12 eV/Å. Atoms tagged 0 stayed where the potentials put them, and those tagged 2 moved as one body. The undoped stacks' and crystalline oxides' values were calculated beforehand in the DFT code, with the same PAW files. A threshold shift is the vacuum step of a blank, which is the same stack with a layer of HfO₂, less this stack's.", "check_against_measurements": "This method missed its check: for six elements, differences between mean shifts were 0.32 V off, where 0.25 was allowed and predicting no change gives 0.44. That supports a large change's direction, and not its size. The other quantities are unchecked. Measured with Sr alone, in other stacks: the most negative of five caps of unknown dose (Kirsch et al., Applied Physics Letters, 2008), whose shifts were 0.25 to 0.6 V in size (Sivasubramani et al., VLSI Symposium 2007). No measured shift was compared for V.", "limits": "There is no silicon channel, gate metal or fixed charge, and the layer was put at the interface by hand. The potentials have no explicit long-range electrostatics. PET-MAD's energies favour large dipoles more than r²SCAN's do, so it probably exaggerates differences between layers. The slab's free faces can set its gap. The melt's height is fixed by an assumed volume for each oxide, which the added thickness mostly repeats.", "note": "This is one small glass. Its step scatters from glass to glass by 0.6 to 1.2 V, depending on the layer, so only the mean of many is a prediction. A state's shares are as the DFT code divides it among the atoms, and another division would give other shares.", "zero_of_the_shifts": "The blank only adds HfO₂ to HfO₂, which should shift nothing, yet its vacuum step lies 0.26 ± 0.05 V from that of the stack with no layer, for an unknown cause. So the zero of these shifts is unsure by about that much, and those from the blank were mostly more negative than the measured ones.", "threshold_shift_of_all_cells_V": {"mean": -0.966, "standard_error": 0.083, "cells": 128, "mean_from_the_stack_with_no_layer": -0.702}, "r2SCAN": {"vacuum_step_hafnia_less_silica_eV": -2.443, "slab_gap_eV": 1.759, "highest_filled_state_shares": {"Si": 0.06, "O": 0.93, "Hf": 0.0, "Sr": 0.02, "V": 0.0}, "lowest_empty_state_shares": {"Si": 0.0, "O": 0.3, "Hf": 0.04, "Sr": 0.01, "V": 0.66}, "threshold_shift_V": 0.934, "largest_force_left_eV_per_angstrom": 0.096, "dopants": {"Sr": {"effective_coordination_number": 5.35, "oxygen_bond_angstrom": 2.53, "share_of_its_oxygens_on_Si": 0.42, "share_of_its_oxygens_on_Hf": 0.46}, "V": {"effective_coordination_number": 3.69, "oxygen_bond_angstrom": 1.716, "share_of_its_oxygens_on_Si": 0.22, "share_of_its_oxygens_on_Hf": 0.33}}, "Si_O_Si_bridges": 43, "oxygens_on_one_Si": 10, "O_O_bonds": 0}, "structure_from_the_learned_potentials": {"cell_angstrom": [10.5, 10.5, 30.0], "elements": "Si O O O O O O Si O Si O O Si O Si Si O O O O O O O Si O Si Si Si O Si O O Si O Si O O O Si Si O O O O O O Si Si O O O O O O Si Si O O O O O Si Si O O O O Si O Si O Si O Hf Hf O Hf Hf Hf O O Hf Hf O O Hf Hf O Hf O O O O O O O Hf O Hf Hf O O O Hf O O O O O O Hf O O Hf O O O Hf O O O Hf O O O Hf O Hf O O O O O O O Hf Hf O Hf Hf O O O O O Sr O O O O O Sr O O V Sr Sr Sr O Sr O O V", "tags": "0001010101010001011001101010100111000001011010011110001100101100101111101222212122212212112121222111122122112211111112222221122111212121122121111111111111111111111", "positions_angstrom": [[4.192, 7.309, 6.561], [10.113, 2.678, 7.237], [5.676, 0.878, 5.439], [3.931, 4.617, 12.354], [7.445, 2.252, 6.944], [4.044, 7.321, 12.548], [2.158, 2.069, 6.715], [6.677, 9.03, 11.423], [2.629, 6.923, 6.333], [1.277, 2.574, 12.9], [1.363, 6.406, 8.661], [2.19, 6.198, 11.142], [7.486, 5.762, 8.895], [6.693, 7.176, 8.782], [5.198, 10.013, 6.258], [8.411, 0.318, 10.105], [8.448, 8.192, 6.694], [7.526, 5.261, 10.383], [8.118, 8.217, 11.539], [10.499, 6.681, 6.294], [5.989, 3.708, 5.571], [3.928, 2.968, 10.385], [0.045, 7.639, 10.511], [3.377, 1.341, 7.511], [10.369, 8.959, 12.791], [1.363, 6.176, 7.034], [9.898, 0.046, 12.806], [5.959, 2.256, 6.321], [1.3, 0.503, 16.506], [1.162, 3.162, 7.397], [6.44, 9.789, 7.279], [8.517, 4.041, 12.329], [0.907, 6.291, 10.183], [9.579, 0.355, 11.218], [8.837, 1.728, 7.542], [5.156, 6.067, 6.201], [8.263, 9.516, 9.097], [6.666, 4.734, 7.941], [5.213, 7.354, 9.399], [9.891, 4.849, 12.122], [4.788, 8.552, 5.655], [6.164, 3.4, 11.727], [4.648, 6.12, 10.265], [4.737, 2.256, 7.421], [7.063, 0.112, 11.046], [1.644, 3.34, 8.952], [6.424, 5.077, 6.347], [2.463, 0.596, 17.549], [2.416, 1.915, 18.637], [2.333, 2.782, 14.021], [0.401, 3.933, 12.928], [8.926, 6.031, 8.212], [8.643, 1.626, 9.149], [3.774, 10.405, 6.927], [4.548, 3.158, 11.893], [7.098, 4.721, 11.867], [4.245, 7.67, 8.158], [7.83, 5.786, 5.846], [5.51, 8.604, 10.394], [1.404, 4.589, 6.71], [9.677, 6.408, 12.7], [9.678, 7.83, 11.85], [8.938, 6.659, 6.701], [8.978, 0.225, 6.929], [0.54, 1.103, 13.283], [2.813, 1.052, 9.008], [10.424, 5.057, 10.597], [2.491, 2.372, 9.968], [1.649, 2.206, 11.327], [3.729, 6.043, 11.628], [6.106, 8.981, 12.915], [8.029, 9.513, 7.487], [4.139, 9.68, 20.852], [9.506, 1.562, 24.134], [4.258, 9.395, 23.034], [0.76, 7.956, 24.558], [6.007, 1.56, 24.135], [0.776, 3.162, 19.186], [9.506, 6.811, 24.134], [9.616, 9.82, 18.834], [2.508, 8.279, 22.741], [7.756, 9.398, 23.037], [2.508, 6.808, 24.131], [4.237, 4.355, 20.916], [0.754, 5.516, 24.5], [0.757, 4.145, 23.032], [9.601, 5.692, 20.458], [7.752, 5.518, 24.507], [0.679, 8.368, 19.241], [0.787, 6.909, 20.671], [7.758, 2.71, 24.561], [9.762, 2.022, 18.61], [6.008, 3.031, 22.745], [4.266, 6.843, 20.693], [7.758, 7.96, 24.561], [4.257, 7.957, 24.559], [7.756, 4.148, 23.035], [8.771, 5.937, 16.278], [7.778, 8.716, 18.917], [5.784, 10.294, 16.765], [7.802, 9.709, 20.82], [2.507, 3.028, 22.74], [4.255, 2.707, 24.559], [4.446, 8.366, 19.272], [7.752, 0.269, 24.509], [9.495, 0.309, 22.55], [5.581, 4.58, 18.731], [4.515, 8.538, 17.349], [0.76, 2.707, 24.558], [2.503, 0.304, 22.549], [2.474, 0.544, 20.532], [7.783, 4.813, 20.752], [9.186, 7.314, 19.385], [6.039, 0.77, 20.435], [0.811, 9.653, 20.887], [5.243, 9.935, 14.904], [5.992, 9.895, 18.961], [0.758, 9.395, 23.033], [9.506, 8.283, 22.746], [6.002, 0.308, 22.549], [0.754, 0.266, 24.502], [4.257, 4.146, 23.032], [2.504, 5.554, 22.548], [5.674, 1.944, 18.796], [4.118, 1.742, 20.725], [6.008, 6.808, 24.134], [6.001, 5.557, 22.547], [5.912, 5.629, 20.382], [0.384, 7.599, 17.317], [0.688, 4.362, 20.872], [4.258, 0.266, 24.505], [2.491, 4.446, 18.922], [6.008, 8.281, 22.746], [7.068, 1.278, 16.347], [9.495, 5.558, 22.548], [4.191, 3.174, 19.236], [9.459, 0.696, 20.358], [9.507, 3.032, 22.746], [2.507, 1.559, 24.132], [2.534, 5.851, 20.414], [4.257, 5.515, 24.504], [7.532, 9.046, 16.975], [7.778, 1.768, 20.433], [0.783, 1.74, 20.669], [0.889, 5.265, 16.21], [9.362, 0.236, 16.33], [5.081, 7.174, 15.009], [8.735, 0.107, 13.896], [2.322, 9.927, 18.745], [2.555, 7.371, 18.965], [2.998, 8.684, 14.488], [7.554, 7.233, 14.444], [4.466, 1.861, 12.808], [6.34, 7.33, 19.387], [10.216, 5.957, 17.091], [2.822, 7.11, 16.362], [6.604, 1.126, 13.545], [7.585, 3.108, 18.064], [10.013, 4.809, 18.59], [3.007, 0.676, 14.5], [6.638, 5.845, 12.853], [3.921, 0.768, 16.921], [4.559, 8.323, 13.961]]}, "structure_after_r2SCAN": {"cell_angstrom": [10.5, 10.5, 30.0], "elements": "Si O O O O O O Si O Si O O Si O Si Si O O O O O O O Si O Si Si Si O Si O O Si O Si O O O Si Si O O O O O O Si Si O O O O O O Si Si O O O O O Si Si O O O O Si O Si O Si O Hf Hf O Hf Hf Hf O O Hf Hf O O Hf Hf O Hf O O O O O O O Hf O Hf Hf O O O Hf O O O O O O Hf O O Hf O O O Hf O O O Hf O O O Hf O Hf O O O O O O O Hf Hf O Hf Hf O O O O O Sr O O O O O Sr O O V Sr Sr Sr O Sr O O V", "tags": "0001010101010001011001101010100111000001011010011110001100101100101111101222212122212212112121222111122122112211111112222221122111212121122121111111111111111111111", "positions_angstrom": [[4.192, 7.309, 6.561], [10.113, 2.678, 7.237], [5.676, 0.878, 5.439], [3.922, 4.594, 12.326], [7.445, 2.252, 6.944], [4.059, 7.296, 12.539], [2.158, 2.069, 6.715], [6.66, 9.034, 11.422], [2.629, 6.923, 6.333], [1.288, 2.609, 12.908], [1.363, 6.406, 8.661], [2.183, 6.195, 11.146], [7.486, 5.762, 8.895], [6.693, 7.176, 8.782], [5.198, 10.013, 6.258], [8.406, 0.315, 10.091], [8.448, 8.192, 6.694], [7.509, 5.255, 10.386], [8.086, 8.194, 11.546], [10.499, 6.681, 6.294], [5.989, 3.708, 5.571], [3.95, 2.992, 10.315], [0.054, 7.656, 10.538], [3.377, 1.341, 7.511], [10.28, 8.968, 12.837], [1.363, 6.176, 7.034], [9.874, 0.079, 12.79], [5.959, 2.256, 6.321], [1.093, 0.658, 16.447], [1.162, 3.162, 7.397], [6.44, 9.789, 7.279], [8.528, 3.996, 12.285], [0.904, 6.303, 10.18], [9.584, 0.335, 11.194], [8.837, 1.728, 7.542], [5.156, 6.067, 6.201], [8.263, 9.516, 9.097], [6.666, 4.734, 7.941], [5.213, 7.354, 9.399], [9.882, 4.843, 12.096], [4.788, 8.552, 5.655], [6.16, 3.345, 11.726], [4.653, 6.116, 10.262], [4.737, 2.256, 7.421], [7.063, 0.11, 11.046], [1.644, 3.34, 8.952], [6.424, 5.077, 6.347], [2.256, 0.777, 17.489], [2.196, 2.116, 18.549], [2.288, 2.805, 14.085], [0.407, 3.964, 12.924], [8.926, 6.031, 8.212], [8.643, 1.626, 9.149], [3.774, 10.405, 6.927], [4.53, 3.142, 11.836], [7.098, 4.664, 11.848], [4.245, 7.67, 8.158], [7.83, 5.786, 5.846], [5.496, 8.612, 10.392], [1.404, 4.589, 6.71], [9.645, 6.399, 12.687], [9.652, 7.83, 11.854], [8.938, 6.659, 6.701], [8.978, 0.225, 6.929], [0.552, 1.108, 13.231], [2.813, 1.052, 9.008], [10.417, 5.068, 10.579], [2.504, 2.381, 9.952], [1.698, 2.258, 11.341], [3.726, 6.026, 11.61], [6.082, 8.98, 12.917], [8.029, 9.513, 7.487], [3.902, 9.927, 20.816], [9.255, 1.844, 24.09], [4.007, 9.677, 22.989], [0.508, 8.238, 24.514], [5.756, 1.842, 24.091], [0.545, 3.374, 19.127], [9.255, 7.093, 24.089], [9.384, 10.041, 18.793], [2.257, 8.561, 22.697], [7.504, 9.68, 22.992], [2.256, 7.09, 24.086], [3.998, 4.591, 20.871], [0.502, 5.798, 24.456], [0.506, 4.427, 22.988], [9.358, 5.915, 20.412], [7.501, 5.8, 24.463], [0.445, 8.58, 19.192], [0.537, 7.139, 20.632], [7.507, 2.992, 24.516], [9.526, 2.244, 18.558], [5.756, 3.313, 22.701], [4.03, 7.067, 20.652], [7.507, 8.241, 24.517], [4.005, 8.238, 24.515], [7.504, 4.43, 22.991], [8.615, 6.035, 16.203], [7.549, 8.934, 18.897], [5.586, 10.402, 16.692], [7.562, 9.96, 20.785], [2.256, 3.31, 22.696], [4.004, 2.989, 24.515], [4.219, 8.579, 19.242], [7.501, 0.551, 24.465], [9.244, 0.591, 22.506], [5.334, 4.813, 18.68], [4.317, 8.644, 17.321], [0.508, 2.989, 24.514], [2.251, 0.586, 22.504], [2.238, 0.773, 20.478], [7.538, 5.052, 20.747], [8.951, 7.528, 19.337], [5.789, 1.006, 20.372], [0.567, 9.896, 20.841], [5.1, 10.02, 14.837], [5.75, 10.108, 18.912], [0.506, 9.677, 22.988], [9.254, 8.565, 22.701], [5.751, 0.59, 22.505], [0.502, 0.548, 24.458], [4.006, 4.428, 22.988], [2.252, 5.836, 22.504], [5.42, 2.167, 18.745], [3.863, 1.993, 20.684], [5.756, 7.09, 24.09], [5.75, 5.839, 22.503], [5.676, 5.849, 20.333], [0.18, 7.75, 17.282], [0.445, 4.595, 20.827], [4.006, 0.547, 24.46], [2.248, 4.668, 18.878], [5.757, 8.563, 22.702], [6.865, 1.402, 16.303], [9.243, 5.84, 22.504], [3.947, 3.406, 19.187], [9.223, 0.936, 20.299], [9.255, 3.314, 22.701], [2.256, 1.841, 24.088], [2.289, 6.083, 20.365], [4.005, 5.796, 24.459], [7.328, 9.198, 16.96], [7.533, 1.994, 20.363], [0.556, 1.984, 20.615], [0.734, 5.375, 16.225], [9.178, 0.394, 16.279], [5.054, 7.22, 15.012], [8.695, 0.23, 13.855], [2.098, 10.134, 18.71], [2.319, 7.587, 18.94], [2.925, 8.635, 14.451], [7.506, 7.242, 14.336], [4.375, 1.834, 12.725], [6.127, 7.558, 19.397], [10.038, 6.11, 17.046], [2.733, 7.082, 16.315], [6.518, 1.164, 13.481], [7.32, 3.283, 17.916], [9.783, 5.021, 18.564], [2.886, 0.648, 14.435], [6.619, 5.751, 12.868], [3.725, 0.86, 16.875], [4.502, 8.325, 13.934]]}, "run_times": ["melt and quench of 2 cells with the learned potential PET-MAD, 64 runs (163 atoms): 2,560 to 5,248 s each on 4 vCPUs (AMD EPYC, Intel Xeon).", "r²SCAN relaxation, 128 runs (163 atoms): 107 to 1,574 s each on 16 vCPUs (AMD EPYC, Intel Xeon).", "HSE06 single point, 4 runs (163 atoms): 439 to 1,027 s each on 16 vCPUs (AMD EPYC, Intel Xeon)."]}